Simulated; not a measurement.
{"series": "Guests put into the same voids of amorphous Ta₅₀N₃₂O₁₈, in which only the guest changes", "guest": "Re", "host": "amorphous Ta₅₀N₃₂O₁₈", "what": "One extra Re atom, put in turn into each cell's roomiest void and the roomiest that lies 4.5 Å or more from that, and the lowest way that was found out of the place in which it comes to rest. That can be the site of a host atom, which it has pushed away. These are single hops, often uphill or with neighbours moving too, and not a path across the film.", "method": "Plane-wave PAW DFT in our DFT code, in neutral cells at the host's own lattice, with a Gaussian smearing of 0.1 eV and no vibrational terms. r²SCAN relaxed the atoms to about 0.025 eV/Å, and ran climbing-image elastic bands to 0.06, at the one k-point (¼, ¼, ¼) and without the program's default test that a top has only one unstable direction. Its energies are single points with a search for lower electronic states, on a shifted 2×2×2 mesh, with a smooth cutoff centred on 540 eV, and are extrapolated to no smearing. PBEsol and RPBE have the same structures, scaled to the host's volume in that functional, with no relaxation or search of their own, so a very low barrier can come out negative. They start from r²SCAN's state, or for a foreign guest from V to Ni afresh, with a moment on it.", "search": "The learned potential PET-MAD-S 1.6 let the guest fall, up to six times, to any lower state that it found within 2 Å or behind a barrier under 0.3 eV. It then pulled it in up to 16 directions until it rested in a well 2 Å or more away, and relaxed up to six of those paths. r²SCAN ran up to four of the lowest. From r²SCAN's start, another learned potential then made bands to up to 32 points around the guest, and r²SCAN ran up to three of the lowest. Where r²SCAN met a lower start, both searches proposed again from there, for up to six rounds in all. r²SCAN's lowest band from the last start that moves the guest 1.8 Å or more is given, with any that ends in a well preferred.", "definitions": "The solution energy is the cell's with the guest, less the host's and that of an atom of the guest's element. Where the host relaxed to a lower state once the guest was taken out, that state is the reference (host_settled_by_eV). The barrier is the path's top over its start, and the top over the element is the sum of those two. Any settling of the glass along the path counts in its top and end. An element's reference is its crystal, relaxed in each functional: hexagonal close-packed Re. A rate is (kT/h) exp(−barrier/kT), with that prefactor assumed, for a guest that is already at the start. It ignores the hop back, and so is no rate of diffusion. Neighbours lie within 0.45 Å of the sum of the two covalent radii. Charges and volumes are Bader's, and are null where the program warned of unstable basins at or beside the guest, and for Be, whose charges proved erratic. Moments are Hirshfeld's, and in a host that is otherwise no magnet a small one on the cell alone may be an artefact. atoms_near lists those within 3.6 Å of the guest, by their x, y and z from it in Å. band is at the one k-point, and gives each image's distance of the guest from its start in Å, and its energy in eV. Of the other bands, an unfinished one was usually stopped as too high, so its top is no saddle, and one to no well ends under 0.05 eV below its top. band's_warnings are the program's own codes. estimated_change_at_a_relaxed_volume_eV comes from the pressures and the bulk modulus, and isn't included in any value.", "lab_check": "This missed its check. It rests on three loose measurements of Cu's activation energy, with a mark of 25% on average. The last probably includes the energy of solution, and our mean top over the element is 58% under it. We found no value that we could use for amorphous Ta–N, Ta–Si–N, Ti–Si–N, W–N or a carbide. In 32 scored cases in metallic glasses the same barrier was on average 53% off, and too low in all. So these single hops' barriers and rates shouldn't be taken for those of long-range diffusion. No solution energy was checked.", "known_errors": "Sites differ, so in nitrides and carbides a case's mean solution energy has a standard error of about 0.24 eV (34% of its typical size), and its mean barrier one of 0.23 eV (18%). In other hosts those are 0.16 eV (26%) and 0.18 eV (16%). A missed path leaves a barrier too high, and a missed site leaves a solution energy too high and usually its barrier too low. A settling of the glass that no run exposed counts as binding, and leaves a solution energy too low. The later rounds of the search lowered the first round's top by over 0.1 eV in 161 of 791 voids. In 5% of hops the motion across the top is chiefly the host's, so the barrier of the guest's own step may differ. In 15 cases, a search twice as hard from another seed moved 90 solution energies by a mean of 0.24 eV (31% of their mean size): 22 down and 14 up by over 0.1 eV, and at worst by 2.0. It moved 88 barriers by a mean of 0.29 eV (22% of their mean size): 22 down and 24 up by over 0.1 eV, and at worst by 2.5. It moved those 15 cases' mean barriers by a mean of 0.16 eV (12% of their mean size). Going from the one k-point to the mesh moved 1309 barriers of voids and vacancies by a mean of 0.05 eV (5% of their mean size), and a 3×3×3 mesh then moved 16 voids' barriers by a mean of 0.02 eV (1% of their mean size). VASP's r²SCAN, on the same structures, differed from 23 barriers by a mean of 0.005 eV (0.5% of their mean size). The test of a top's order left 13 voids' barriers unchanged, 12 of them in metallic glasses. Three more, in trial cells of nitrides, gave no comparison, as the repeat found a lower start. No larger cell was tried.", "the_host": {"cells": "3 periodic cells with no surface, chosen from four or five for a low energy and no strong Bragg peak, though so small a cell can be partly ordered or demixed. Learned potentials quenched them from the melt (NEP89, under 1 GPa, at about 100 and 600 K/ps; PET-MAD-S 1.6 at about 300 K/ps), with springs to keep hot anions from pairing. The learned PET-MAD-S 1.6 annealed each briefly and kept whichever of 410 or more local disturbances, swaps of unlike atoms among them, lowered it, and r²SCAN relaxed it to about zero stress. Such a glass can still settle further, and a deposited film can be more porous, less pure or crystalline.", "atoms_in_a_cell": {"N": 36, "O": 20, "Ta": 56}, "in_r²SCAN_without_spin": {"density_g_cm3": 13.16, "one_cell's_rough_bulk_modulus_GPa": 230, "states_at_the_Fermi_level_per_eV_and_atom": 0.28, "mean_Bader_charges_e": {"N": -1.71, "O": -1.29, "Ta": 1.56}}}, "over_the_voids": {"solution_energy_eV": {"count": 6, "r²SCAN's_range": [-0.29], "r²SCAN's_standard_error": 0.5, "methods'_agreement_beyond_0.05_eV": {"on_each_member's_sign": {"agree": 6, "disagree": 0}, "on_each_pair's_order": {"agree": 13}}}, "barrier_eV": {"count": 6, "r²SCAN's_standard_error": 0.19, "methods'_agreement_beyond_0.05_eV": {"on_each_member's_sign": {"agree": 6, "disagree": 0}, "on_each_pair's_order": {"agree": 8, "disagree": 4, "too_close_to_tell": 3}}}, "top_over_the_element_eV": {"count": 6, "r²SCAN's_standard_error": 0.52, "methods'_agreement_beyond_0.05_eV": {"on_each_member's_sign": {"agree": 6, "disagree": 0}, "on_each_pair's_order": {"agree": 13}}}}, "voids": [{"cell": 1, "solution_energy_eV": {"r²SCAN": 0.5, "PBEsol": 0.57, "RPBE": 0.72}, "barrier_eV": {"PBEsol": 2.03, "RPBE": 2.15}, "top_over_the_element_eV": {"PBEsol": 2.6, "RPBE": 2.87}, "end_over_start_eV": {"r²SCAN": 0.48, "PBEsol": 0.12, "RPBE": 1.09}, "log10_of_the_hop's_rate_per_s": {"100 °C": {"r²SCAN": -18.5, "PBEsol": -14.5, "RPBE": -16.1, "spread": 4.0}, "400 °C": {"r²SCAN": -4.3, "PBEsol": -2.1, "RPBE": -2.9, "spread": 2.2}}, "in_r²SCAN": {"start's_distance_from_the_void_Å": 3.1, "at_the_start": {"neighbours": {"N": {"count": 1, "shortest_Å": 2.24, "mean_Å": 2.24}, "Ta": {"count": 9, "shortest_Å": 2.58, "mean_Å": 2.92}}, "charge_e": -1.11, "volume_Å³": 23.6, "moment_μB": 0.0, "atoms_near": "N 1.94 -0.89 -0.71; Ta 0.98 -2.33 0.50; Ta 0.31 2.07 -1.53; Ta -2.35 1.05 0.63; Ta 0.32 1.97 1.77; Ta 1.21 -0.62 -2.62; Ta 2.96 0.81 -0.76; Ta -0.91 -2.54 -1.66; Ta -2.03 -2.10 1.32; N -0.48 3.17 0.00; N -0.74 -0.99 -3.04; Ta -2.54 -0.29 -2.18; O 0.42 0.41 3.38; N -1.63 1.81 -2.49; N -0.79 -3.39 0.34"}, "host_atoms_displaced_over_1_Å_at_the_start": {"N": 2, "O": 2, "Ta": 3}, "rise_in_the_cell's_pressure_on_insertion_GPa": 2.38, "estimated_change_at_a_relaxed_volume_eV": {"solution_energy": -0.11, "barrier": 0.05}, "at_the_top": {"neighbours": {"N": {"count": 1, "shortest_Å": 2.18, "mean_Å": 2.18}, "Ta": {"count": 7, "shortest_Å": 2.48, "mean_Å": 2.87}}, "charge_e": -0.86, "volume_Å³": 23.0, "moment_μB": 0.0}, "moving_most_across_the_top": "the guest", "at_the_end": {"neighbours": {"N": {"count": 2, "shortest_Å": 2.14, "mean_Å": 2.14}, "O": {"count": 1, "shortest_Å": 2.14, "mean_Å": 2.14}, "Ta": {"count": 8, "shortest_Å": 2.71, "mean_Å": 2.97}}, "charge_e": -0.19, "volume_Å³": 20.9, "moment_μB": 0.0}, "jump_Å": 2.18, "neighbours_left_behind": 4, "other_atoms_that_moved_over_1_Å": ["Ta 1.4", "O 1.3", "O 1.1"], "band": [[0.0, 0.0], [0.3, 0.65], [0.5, 1.25], [0.5, 1.71], [1.0, 2.31], [1.7, 1.74], [2.2, 1.04], [2.1, 0.49], [2.1, 0.03], [2.2, 0.48]], "band's_warnings": ["neb_end_point"], "other_bands'_tops_eV": ["2.46", "2.76", "2.50 (unfinished)", "3.07 (unfinished)", "3.43 (unfinished)", "3.54 (unfinished)"], "moved_with_spin": false, "rise_in_the_cell's_pressure_from_start_to_top_GPa": -0.66}}, {"cell": 1, "solution_energy_eV": {"r²SCAN": 2.06, "PBEsol": 2.0, "RPBE": 2.51}, "end_over_start_eV": {"PBEsol": 1.03, "RPBE": 0.98}, "log10_of_the_hop's_rate_per_s": {"100 °C": {"r²SCAN": -8.5, "PBEsol": -4.2, "RPBE": -3.2, "spread": 5.3}, "400 °C": {"r²SCAN": 1.3, "PBEsol": 3.7, "RPBE": 4.3, "spread": 3.0}}, "host_settled_by_eV": {"r²SCAN": 0.18}, "in_r²SCAN": {"start's_distance_from_the_void_Å": 2.6, "at_the_start": {"neighbours": {"O": {"count": 4, "shortest_Å": 1.95, "mean_Å": 2.1}, "Ta": {"count": 7, "shortest_Å": 2.46, "mean_Å": 3.11}}, "charge_e": 0.55, "volume_Å³": 17.1, "moment_μB": 0.0}, "host_atoms_displaced_over_1_Å_at_the_start": {"O": 5, "Ta": 2}, "rise_in_the_cell's_pressure_on_insertion_GPa": 1.28, "estimated_change_at_a_relaxed_volume_eV": {"solution_energy": 0.02, "barrier": -0.02}, "at_the_top": {"neighbours": {"N": {"count": 2, "shortest_Å": 2.04, "mean_Å": 2.34}, "O": {"count": 2, "shortest_Å": 2.0, "mean_Å": 2.04}, "Ta": {"count": 9, "shortest_Å": 2.44, "mean_Å": 3.12}}, "charge_e": 0.47, "volume_Å³": 16.3, "moment_μB": 0.3, "cell's_moment_μB": 0.4, "moment's_size_in_each_method_μB": {"r²SCAN": 0.3, "PBEsol": 0.0, "RPBE": 0.0}}, "moving_most_across_the_top": "the guest", "at_the_end": {"neighbours": {"N": {"count": 2, "shortest_Å": 2.06, "mean_Å": 2.1}, "O": {"count": 2, "shortest_Å": 2.01, "mean_Å": 2.07}, "Ta": {"count": 9, "shortest_Å": 2.45, "mean_Å": 3.11}}, "charge_e": 0.64, "volume_Å³": 15.0, "moment_μB": 0.0}, "jump_Å": 2.26, "neighbours_left_behind": 5, "other_atoms_that_moved_over_1_Å": [], "band": [[0.0, 0.0], [0.2, 0.24], [0.5, 1.05], [0.9, 1.6], [1.1, 1.36], [1.2, 1.0], [1.3, 1.11], [1.3, 1.16], [1.6, 1.43], [2.0, 1.65], [2.3, 1.42]], "other_bands'_tops_eV": ["1.74", "1.87 (unfinished)", "1.90 (unfinished)", "1.93 (unfinished)", "1.95 (unfinished)", "2.24 (unfinished)"], "moved_with_spin": false, "rise_in_the_cell's_pressure_from_start_to_top_GPa": 0.79}}, {"cell": 2, "solution_energy_eV": {"PBEsol": 2.42, "RPBE": 3.15}, "barrier_eV": {"PBEsol": 1.38, "RPBE": 1.13}, "top_over_the_element_eV": {"PBEsol": 3.8, "RPBE": 4.28}, "end_over_start_eV": {"PBEsol": -1.57, "RPBE": -2.15}, "log10_of_the_hop's_rate_per_s": {"100 °C": {"r²SCAN": -6.5, "PBEsol": -5.8, "RPBE": -2.3, "spread": 4.2}, "400 °C": {"r²SCAN": 2.4, "PBEsol": 2.8, "RPBE": 4.7, "spread": 2.3}}, "in_r²SCAN": {"start's_distance_from_the_void_Å": 1.5, "at_the_start": {"neighbours": {"N": {"count": 1, "shortest_Å": 2.17, "mean_Å": 2.17}, "O": {"count": 2, "shortest_Å": 2.11, "mean_Å": 2.26}, "Ta": {"count": 6, "shortest_Å": 2.51, "mean_Å": 2.79}}, "charge_e": -0.1, "volume_Å³": 20.0, "moment_μB": 0.0}, "host_atoms_displaced_over_1_Å_at_the_start": {"O": 1, "Ta": 1}, "rise_in_the_cell's_pressure_on_insertion_GPa": -0.79, "estimated_change_at_a_relaxed_volume_eV": {"solution_energy": -0.01, "barrier": -0.02}, "at_the_top": {"neighbours": {"N": {"count": 2, "shortest_Å": 2.09, "mean_Å": 2.12}, "O": {"count": 1, "shortest_Å": 2.0, "mean_Å": 2.0}, "Ta": {"count": 5, "shortest_Å": 2.47, "mean_Å": 2.62}}, "charge_e": 0.07, "volume_Å³": 19.7, "moment_μB": 0.0}, "moving_most_across_the_top": "Ta, 2.5 Å from the guest", "at_the_end": {"neighbours": {"N": {"count": 1, "shortest_Å": 2.07, "mean_Å": 2.07}, "O": {"count": 1, "shortest_Å": 2.08, "mean_Å": 2.08}, "Ta": {"count": 9, "shortest_Å": 2.52, "mean_Å": 2.81}}, "charge_e": -0.75, "volume_Å³": 18.5, "moment_μB": 0.0}, "jump_Å": 2.89, "neighbours_left_behind": 5, "other_atoms_that_moved_over_1_Å": ["Ta 1.0"], "band": [[0.0, 0.0], [0.2, 0.37], [0.7, 0.3], [0.6, 0.68], [0.8, 1.38], [1.2, 0.96], [1.9, 0.61], [2.8, -0.84], [2.8, -1.54], [2.7, -1.52], [2.9, -1.84]], "other_bands'_tops_eV": ["1.38", "2.07 (unfinished)", "2.15 (unfinished)", "2.23 (unfinished)", "2.62 (unfinished)", "2.79 (unfinished)"], "moved_with_spin": false, "rise_in_the_cell's_pressure_from_start_to_top_GPa": 1.95}}, {"cell": 2, "took_the_site_of_a_host_atom": "Ta", "doubts": ["Some of these results are doubtful; see the notes after them."], "solution_energy_eV": {"r²SCAN": -0.29, "PBEsol": -0.19, "RPBE": -0.22}, "log10_of_the_hop's_rate_per_s": {"100 °C": {"r²SCAN": -0.6, "PBEsol": -3.2, "RPBE": -1.7, "spread": 2.6}, "400 °C": {"r²SCAN": 5.7, "PBEsol": 4.2, "RPBE": 5.1, "spread": 1.5}}, "host_settled_by_eV": {"r²SCAN": 0.53}, "in_r²SCAN": {"start's_distance_from_the_void_Å": 4.1, "at_the_start": {"neighbours": {"N": {"count": 1, "shortest_Å": 2.15, "mean_Å": 2.15}, "Ta": {"count": 10, "shortest_Å": 2.63, "mean_Å": 2.87}}, "charge_e": -1.12, "volume_Å³": 20.8, "moment_μB": 0.0}, "host_atoms_displaced_over_1_Å_at_the_start": {"O": 1, "Ta": 1}, "rise_in_the_cell's_pressure_on_insertion_GPa": 2.73, "estimated_change_at_a_relaxed_volume_eV": {"solution_energy": -0.04, "barrier": 0.01}, "at_the_top": {"neighbours": {"N": {"count": 2, "shortest_Å": 2.2, "mean_Å": 2.42}, "Ta": {"count": 10, "shortest_Å": 2.61, "mean_Å": 2.95}}, "charge_e": -0.78, "volume_Å³": 19.9, "moment_μB": 0.0}, "moving_most_across_the_top": "the guest", "at_the_end": {"neighbours": {"N": {"count": 1, "shortest_Å": 2.04, "mean_Å": 2.04}, "Ta": {"count": 10, "shortest_Å": 2.48, "mean_Å": 3.0}}, "charge_e": -1.08, "volume_Å³": 22.6, "moment_μB": 0.0}, "jump_Å": 1.98, "neighbours_left_behind": 5, "other_atoms_that_moved_over_1_Å": ["Ta 1.0"], "band": [[0.0, 0.0], [0.1, 0.21], [0.3, 0.35], [0.6, 0.97], [1.1, 0.54], [1.4, 0.26], [1.5, 0.2], [1.6, 0.08], [1.7, 0.35], [1.9, 0.26], [2.0, 0.16]], "band's_warnings": ["neb_end_point"], "other_bands'_tops_eV": ["2.60", "3.47", "2.96 (to no well)"], "moved_with_spin": false, "rise_in_the_cell's_pressure_from_start_to_top_GPa": -0.12}, "notes_on_the_results": {"doubts": ["The host settled by 0.5 eV around this guest, so its cell is no longer quite the one that other guests met."]}}, {"cell": 3, "solution_energy_eV": {"r²SCAN": 2.26, "PBEsol": 2.27, "RPBE": 2.45}, "barrier_eV": {"r²SCAN": 1.13, "PBEsol": 0.95, "RPBE": 1.3}, "top_over_the_element_eV": {"r²SCAN": 3.38, "PBEsol": 3.21, "RPBE": 3.75}, "end_over_start_eV": {"r²SCAN": 0.84, "PBEsol": 0.59, "RPBE": 1.04}, "log10_of_the_hop's_rate_per_s": {"100 °C": {"r²SCAN": -2.3, "PBEsol": 0.1, "RPBE": -4.7, "spread": 4.8}, "400 °C": {"r²SCAN": 4.7, "PBEsol": 6.1, "RPBE": 3.4, "spread": 2.7}}, "in_r²SCAN": {"start's_distance_from_the_void_Å": 3.2, "at_the_start": {"neighbours": {"N": {"count": 2, "shortest_Å": 2.05, "mean_Å": 2.09}, "O": {"count": 1, "shortest_Å": 2.54, "mean_Å": 2.54}, "Ta": {"count": 6, "shortest_Å": 2.45, "mean_Å": 2.81}}, "charge_e": 0.2, "volume_Å³": 18.1, "moment_μB": 0.0}, "host_atoms_displaced_over_1_Å_at_the_start": {}, "rise_in_the_cell's_pressure_on_insertion_GPa": 1.43, "estimated_change_at_a_relaxed_volume_eV": {"solution_energy": -0.04, "barrier": 0.04}, "at_the_top": {"neighbours": {"N": {"count": 2, "shortest_Å": 2.03, "mean_Å": 2.04}, "O": {"count": 3, "shortest_Å": 2.09, "mean_Å": 2.3}, "Ta": {"count": 6, "shortest_Å": 2.48, "mean_Å": 2.96}}, "charge_e": 0.8, "volume_Å³": 17.0, "moment_μB": 0.0}, "moving_most_across_the_top": "the guest", "at_the_end": {"neighbours": {"N": {"count": 2, "shortest_Å": 2.09, "mean_Å": 2.13}, "O": {"count": 3, "shortest_Å": 2.12, "mean_Å": 2.14}, "Ta": {"count": 6, "shortest_Å": 2.49, "mean_Å": 2.87}}, "charge_e": 0.81, "volume_Å³": 15.1, "moment_μB": 0.0}, "jump_Å": 2.84, "neighbours_left_behind": 7, "other_atoms_that_moved_over_1_Å": [], "band": [[0.0, 0.0], [0.4, 0.23], [1.2, 0.06], [1.4, 0.1], [1.4, 0.29], [1.4, 0.23], [1.5, 0.21], [1.8, 0.49], [2.5, 1.23], [2.8, 0.97]], "other_bands'_tops_eV": ["1.25 (to no well)", "1.40 (unfinished)", "1.73 (unfinished)", "2.42 (unfinished)", "3.11 (unfinished)"], "moved_with_spin": false, "rise_in_the_cell's_pressure_from_start_to_top_GPa": -1.19}}, {"cell": 3, "barrier_eV": {"PBEsol": 1.38, "RPBE": 1.55}, "end_over_start_eV": {"PBEsol": 0.13, "RPBE": 0.36}, "log10_of_the_hop's_rate_per_s": {"100 °C": {"r²SCAN": -8.2, "PBEsol": -5.7, "RPBE": -8.0, "spread": 2.5}, "400 °C": {"r²SCAN": 1.5, "PBEsol": 2.8, "RPBE": 1.5, "spread": 1.3}}, "in_r²SCAN": {"start's_distance_from_the_void_Å": 0.7, "at_the_start": {"neighbours": {"N": {"count": 1, "shortest_Å": 2.04, "mean_Å": 2.04}, "O": {"count": 2, "shortest_Å": 2.11, "mean_Å": 2.14}, "Ta": {"count": 9, "shortest_Å": 2.46, "mean_Å": 2.98}}, "charge_e": -0.06, "volume_Å³": 16.9, "moment_μB": 0.0}, "host_atoms_displaced_over_1_Å_at_the_start": {}, "rise_in_the_cell's_pressure_on_insertion_GPa": 1.3, "estimated_change_at_a_relaxed_volume_eV": {"solution_energy": -0.03, "barrier": 0.0}, "at_the_top": {"neighbours": {"N": {"count": 2, "shortest_Å": 1.95, "mean_Å": 1.98}, "O": {"count": 1, "shortest_Å": 2.03, "mean_Å": 2.03}, "Ta": {"count": 7, "shortest_Å": 2.55, "mean_Å": 3.03}}, "charge_e": 0.7, "volume_Å³": 16.9, "moment_μB": 0.0, "cell's_moment_μB": 0.2}, "moving_most_across_the_top": "the guest", "at_the_end": {"neighbours": {"N": {"count": 3, "shortest_Å": 2.03, "mean_Å": 2.05}, "O": {"count": 1, "shortest_Å": 2.17, "mean_Å": 2.17}, "Ta": {"count": 6, "shortest_Å": 2.53, "mean_Å": 2.98}}, "charge_e": 0.83, "volume_Å³": 16.6, "moment_μB": 0.0}, "jump_Å": 3.55, "neighbours_left_behind": 8, "other_atoms_that_moved_over_1_Å": [], "band": [[0.0, 0.0], [0.5, 0.68], [0.1, 0.4], [0.0, 0.05], [0.3, 0.52], [1.2, 0.92], [1.7, 1.31], [2.1, 1.47], [2.7, 1.38], [3.5, 0.5], [3.5, 0.44]], "other_bands'_tops_eV": ["1.64", "1.65", "2.17", "1.86 (unfinished)", "1.90 (unfinished)"], "moved_with_spin": false, "rise_in_the_cell's_pressure_from_start_to_top_GPa": -0.1}}], "run_times": ["a search for paths on the learned potential PET-MAD-S 1.6 (113 atoms): 5,085 s on 16 vCPUs (AMD EPYC).", "r²SCAN relaxations and elastic bands in our DFT code, for a guest in a void, 22 runs (113 atoms): 68 to 329 s each on one H100.", "searches for saddles and their ends with a learned potential, and not DFT, 10 runs (113 atoms): 85 to 175 s each on one shared H100.", "a search for paths on the learned potential PET-MAD-S 1.6, 6 runs (113 atoms): 1,686 to 2,557 s each on 4 vCPUs (AMD EPYC, Intel Xeon).", "searches for lower electronic states, and single points in r²SCAN, PBEsol and RPBE, in our DFT code, 9 runs (112 to 113 atoms): 45 to 214 s each on one H100.", "r²SCAN relaxation of an element's crystal in our DFT code (2 atoms): 48 s on 8 vCPUs (Intel Xeon).", "PBEsol relaxation of an element's crystal in our DFT code (2 atoms): 11 s on 8 vCPUs (AMD EPYC 9755).", "RPBE relaxation of an element's crystal in our DFT code (2 atoms): 35 s on 8 vCPUs (Intel Xeon).", "searches for lower electronic states, and single points in r²SCAN, PBEsol and RPBE, in our DFT code, 2 runs (112 atoms): 53 to 59 s each on one H200."]}